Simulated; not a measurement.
{"formula": "Nb3Ga", "space_group": "Pm-3n", "property": "Bader charges", "method": {"name": "r²SCAN, with Bader's analysis of the density", "program": "our DFT code", "known_error": "In our tests on over 100 crystals, our DFT code's and VASP's mean charges of an element differed by 0.01 e in the median, and by about 0.3 e at most, in perchlorates, where our DFT code's match a calculation with all the electrons."}, "notes": ["A Bader charge is not an oxidation state: in a salt it's usually smaller, and in an alloy it also counts how the atoms share the space.", "Our own script averages the atoms' charges, and gives any maximum of the density on a bond between two like atoms of a non-metal or metalloid to those atoms.", "Electrons between the atoms, as in an electride, count as an atom's unless the density has a maximum there."], "structure": {"cell": {"a": 5.164}, "sites": [["Nb", "6c", 0.25, 0, 0.5], ["Ga", "2a", 0, 0, 0]], "relaxed_in": "r²SCAN", "starting_structure": "a measured one from the Crystallography Open Database"}, "values": {"mean_charges_e": {"Nb": 0.3, "Ga": -0.89}, "mean_basin_volumes_Å3": {"Nb": 17.1, "Ga": 17.6}}, "ground_state": {"method": "r²SCAN", "program": "our DFT code", "energy_above_hull_meV_per_atom": 45, "magnetic_order": "none"}, "run_times": {"this_property": ["Our DFT code, r²SCAN single point with Bader charges (8 atoms, 686 k-points): 12 s on 4 vCPUs (AMD EPYC)."]}}